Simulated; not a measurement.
{"formula": "VRh3Zn2", "space_group": "Cmmm", "property": "electric field gradients and quadrupole couplings", "method": {"name": "r²SCAN", "program": "dft", "known_error": "In our tests on 74 crystals, 83 quadrupole couplings of various elements lay typically 10% from the measured ones, and within 25% four times in five, though small ones can be far off."}, "notes": ["The gradients are for atoms at rest. Vzz is the tensor's principal value of largest size. A coupling is the size of eQVzz/h, for the isotope's tabulated quadrupole moment Q (Stone, IAEA, INDC(NDS)-0833, 2021). A site's number counts its element's sites in the structure's order."], "caution": "Some of these results are doubtful; see the notes after them.", "values": {"sites": {"V": {"Vzz_1e21_V_per_m2": 1.56, "asymmetry": 0.27, "Vzz_axis": "along c", "isotope": "51V", "quadrupole_coupling_size_MHz": 1.97, "highest_NQR_line_MHz": 0.418}, "Rh1": {"Vzz_1e21_V_per_m2": 6.5, "asymmetry": 0.21}, "Rh2": {"Vzz_1e21_V_per_m2": 4.01, "asymmetry": 0.86}, "Zn1": {"Vzz_1e21_V_per_m2": 1.22, "asymmetry": 0.09, "isotope": "67Zn", "quadrupole_coupling_size_MHz": 3.61, "highest_NQR_line_MHz": 1.08}, "Zn2": {"Vzz_1e21_V_per_m2": 1.74, "asymmetry": 0.53, "isotope": "67Zn", "quadrupole_coupling_size_MHz": 5.13, "highest_NQR_line_MHz": 1.47}, "Zn3": {"Vzz_1e21_V_per_m2": 1.11, "asymmetry": 0.42, "isotope": "67Zn", "quadrupole_coupling_size_MHz": 3.26, "highest_NQR_line_MHz": 0.948}}}, "structure": {"cell": {"a": 4.233, "b": 12.722, "c": 5.955}, "sites": [["V", "4i", 0, 0.1589, 0], ["Rh", "4k", 0, 0, 0.2503], ["Rh", "8n", 0, 0.3298, 0.2389], ["Zn", "2b", 0.5, 0, 0], ["Zn", "2c", 0.5, 0, 0.5], ["Zn", "4j", 0, 0.1682, 0.5]], "relaxed_in": "r²SCAN", "starting_structure": "a guess, made by putting other elements into another crystal's structure, and relaxing or resizing it with learned potentials"}, "ground_state": {"method": "r²SCAN", "program": "dft", "energy_above_hull_meV_per_atom": 0, "magnetic_order": "none"}, "notes_on_the_results": {"notes": ["By Löwdin's projections, V's d orbitals hold 3.77 electrons, and dxy + dx²−y² − (dxz + dyz)/2 − dz² is +0.12, with z along the axis of Vzz. These counts move charge from anions to cations, so they compare only between sites with like neighbours, and to about 0.03 electron. A positive imbalance makes Vzz more positive, but uneven p orbitals, which aren't counted, often outweigh it.", "At Rh1, Rh2, Zn1, Zn2 and Zn3, a coarser mesh of k-points may change the gradient by up to a quarter, or by 0.04 × 10²¹ V/m² where it is small.", "Where the asymmetry is near 1, Vzz's sign and axis say little."]}, "run_times": {"this_property": ["r²SCAN single point with electric field gradients (12 atoms, 1,152 k-points): 19 s on 16 vCPUs (AMD EPYC).", "r²SCAN single point with electric field gradients (12 atoms, 540 k-points): 32 s on 4 vCPUs (AMD EPYC).", "r²SCAN single point (12 atoms, 540 k-points): 48 s on 4 vCPUs (Intel Xeon).", "Together these used 10 vCPU-minutes."]}}